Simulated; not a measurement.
{"formula": "YPd2Al2", "space_group": "I4/mmm", "property": "Bader charges", "method": {"name": "r²SCAN, with Bader's analysis of the density", "program": "our DFT code", "known_error": "In our tests on over 100 crystals, our DFT code's and VASP's mean charges of an element differed by 0.01 e in the median, and by about 0.3 e at most, in perchlorates, where our DFT code's match a calculation with all the electrons."}, "notes": ["A Bader charge is not an oxidation state: in a salt it's usually smaller, and in an alloy it also counts how the atoms share the space.", "Our own script averages the atoms' charges, and gives any maximum of the density on a bond between two like atoms of a non-metal or metalloid to those atoms.", "Electrons between the atoms, as in an electride, count as an atom's unless the density has a maximum there."], "structure": {"cell": {"a": 4.064, "c": 11.216}, "sites": [["Y", "2a", 0, 0, 0], ["Pd", "4e", 0, 0, 0.3811], ["Al", "4d", 0, 0.5, 0.25]], "relaxed_in": "r²SCAN", "starting_structure": "a calculated one from the Open Quantum Materials Database"}, "values": {"mean_charges_e": {"Y": 1.8, "Pd": -2.53, "Al": 1.63}, "mean_basin_volumes_Å3": {"Y": 16.1, "Pd": 29.7, "Al": 8.5}}, "ground_state": {"method": "r²SCAN", "program": "our DFT code", "energy_above_hull_meV_per_atom": 62, "magnetic_order": "none"}, "notes_on_the_results": {"notes": ["The remaining notes are on the crystal's structure and ground state.", "Another structure of this formula, one built by analogy in space group P4/nmm, lies 29 meV per atom below the crystal."]}, "run_times": {"this_property": ["Our DFT code, r²SCAN single point with Bader charges (5 atoms, 864 k-points): 15 s on 4 vCPUs (Intel Xeon)."]}}